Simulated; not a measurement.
{"formula": "Mn3Ni", "space_group": "P4/mmm", "property": "plasma frequency and Fermi velocity", "method": {"name": "r²SCAN", "program": "The DFT code and BoltzTraP2 26.3.1", "known_error": "In our tests on 28 metals, its plasma frequencies missed the measured ones by 13% in the median and were mostly too high, most of all in the magnets Fe and FeSn, at 1.7 and 2.6 times the measured."}, "notes": ["BoltzTraP2 interpolated the bands from 580 irreducible k-points. The sums over the Fermi surface are at 300 K, without spin–orbit coupling. The plasma frequency is Drude's, unscreened. All electrons are taken to have one mean free path λ, which isn't calculated. Correlations that make electrons heavier are left out.", "These are the figures of the magnetic order that is given, and can change much with that order.", "The remaining notes are on the crystal's structure and ground state.", "r²SCAN can give a metal moments that are too large, or that the real one lacks, and can choose the wrong order.", "r²SCAN's large moments on Mn made several metals' volumes over 5% too large in our tests."], "caution": "The crystal's structure or ground state is in some doubt; see the notes after the results.", "structure": {"cell": {"a": 2.954, "c": 6.195}, "sites": [["Mn", "1a", 0, 0, 0], ["Mn", "2h", 0.5, 0.5, 0.2652], ["Ni", "1b", 0, 0, 0.5]], "relaxed_in": "r²SCAN", "starting_structure": "a calculated one from the Alexandria database"}, "values": {"plasma_frequency_eV": 5.12, "rms_fermi_velocity_1e5_m_per_s": 4.43, "resistivity_times_mean_free_path_1e-16_ohm_m2": 9.25, "lowest_plasma_frequency_eV": 4.77, "highest_plasma_frequency_eV": 5.76, "resistivity_times_mean_free_path_along_best_axis_1e-16_ohm_m2": 7.88, "resistivity_times_mean_free_path_along_worst_axis_1e-16_ohm_m2": 10.1, "spin_polarisation_of_current_percent": 10}, "ground_state": {"method": "r²SCAN", "program": "dft", "energy_above_hull_meV_per_atom": 7, "magnetic_order": "ferrimagnetic"}, "notes_on_the_results": {"notes": ["The plasma frequency is 4.77 eV in the ab plane and 5.76 along c, with a root mean square of 5.12.", "The resistivity times λ is 10.1 × 10⁻¹⁶ Ω m² in the ab plane and 7.88 along c, with a harmonic mean of 9.25.", "The mean plasma frequency is 3.80 eV for the majority spin and 3.43 eV for the minority spin, which add in squares. In these sums the two spins have 0.24 and 0.45 states per eV and atom, with root-mean-square velocities of 5.58 and 3.67 × 10⁵ m/s. With one relaxation time, the current's spin polarisation is 10%, in favour of the majority spin.", "The remaining notes are on the crystal's structure and ground state.", "The crystal's relaxation moved far from the starting structure.", "The crystal's relaxation began in space group Pmmm with 4 atoms in the primitive cell, and ended within 0.03 Å of the higher symmetry of space group P4/mmm."]}, "run_times": {"this_property": ["r²SCAN single point with band energies, 3 runs (4 atoms, 3,840 k-points, spin-polarised): from 8 s (bands at 243 k-points) to 21 s (bands at 320 k-points) on 16 vCPUs, summing to 38 s.", "BoltzTraP2, band interpolation and Boltzmann transport, 2 runs (4 atoms, 8 bands): 19 s (580 irreducible k-points) and 21 s (243 irreducible k-points) on 4 vCPUs (AMD EPYC).", "Together these used 13 vCPU-minutes."]}}